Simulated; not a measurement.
{"material": "amorphous Si₇₃Y₂₇ oxynitride with 25% N", "family": "silicate, aluminate and oxynitride glasses", "design": {"Al": 0, "Mg": 0, "Sr": 0, "La": 0, "Y": 27, "Sc": 0, "Ta": 0, "Ti": 0, "nitrogen": 25}, "nominal_atomic_percent": {"Si": 27.47, "Y": 10.16, "O": 46.78, "N": 15.59}, "method": "A learned potential (a NEP fitted to r²SCAN) cooled 16 melts of about 402 atoms from 4059 K at 7 K/ps in LAMMPS. Anions were kept from pairing in the melts, and any percentage of N in the name is of the anions. The densities and neighbours are the potential's, at 300 K, over the 16 that stayed amorphous. The mean coordination counts the anions around a cation, which lie within 2.1 Å of Si and 3 Å of Y, or 0.1 Å more for nitrogen. The neighbours are counted in the same way. The rest are means over small cells, which the potential quenched faster. r²SCAN in the DFT code relaxed the atoms without spin, in a cell whose volume the potential had set, and HSE06 was run on the result. A gap lies between a cell's highest filled and lowest empty levels at Γ, so tail and defect states count. The formation energy is from the elements' crystals and O₂ and N₂ molecules, with no correction. The quench is many orders of magnitude faster than any real melt's, and the glass has no hydrogen or pores, so a deposited film may be denser or lighter. This composition may crystallise, unmix or lose nitrogen when it is really melted.", "check_against_measurements": {"summary": "This method's density was compared with 56 measurements on bulk silicate, aluminate and oxynitride glasses, of which 23 were new after the potential's last refit. It was 4% low on average and 11% low at worst, in the only glass with Ta, and a change between two glasses was off by 3.7% (root mean square). Only one glass had Ti, and every one with nitrogen also had Mg, Sr, Sc, Y or La. The number density is the same quantity over the known mean mass, so it has the same errors. No deposited film was compared, and nor was any gap, formation energy or coordination number.", "properties": {"density": {"bar": "met", "least_change_taken_as_resolved": "8%"}, "number density": {"bar": "met", "least_change_taken_as_resolved": "8%"}}}, "density_g_per_cm3": {"mean": 3.328, "standard_error": 0.01}, "atoms_per_nm3": {"mean": 75.872, "standard_error": 0.233}, "mean_coordination": {"mean": 4.663, "standard_error": 0.006}, "formation_energy_ev_per_atom": {"mean": -2.63, "standard_error": 0.01}, "r2scan_gap_ev": {"mean": 3.626, "standard_error": 0.114}, "hse06_gap_ev": {"mean": 4.553, "standard_error": 0.116}, "each_glass_density_g_per_cm3": [3.359, 3.302, 3.317, 3.344, 3.386, 3.275, 3.362, 3.279, 3.283, 3.361, 3.319, 3.296, 3.404, 3.297, 3.304, 3.361], "neighbours": {"Si": {"O": {"number": 2.606, "distance_angstrom": 1.645}, "N": {"number": 1.398, "distance_angstrom": 1.724}}, "Y": {"O": {"number": 5.168, "distance_angstrom": 2.38}, "N": {"number": 1.277, "distance_angstrom": 2.491}}}, "small_cells": {"asked": 6, "relaxed": 6, "with_hse06": 6, "whose_relaxation_ended_early": 0, "with_crystalline_order": 0}, "run_times": ["a learned potential's quench at 7 K/ps in LAMMPS, 4 melts to a run, 4 runs (399 to 401 atoms): 4,854 to 5,860 s each on 4 vCPUs (AMD EPYC).", "a learned potential's quench of 6 small cells in LAMMPS (77 atoms): 257 s on 4 vCPUs (AMD EPYC).", "r²SCAN relaxation, 6 runs (77 to 80 atoms): 27 to 76 s each on 16 vCPUs (AMD EPYC).", "r²SCAN single point, 6 runs (77 to 80 atoms): 6 to 10 s each on 16 vCPUs (AMD EPYC).", "HSE06 single point, 6 runs (77 to 80 atoms): 12 to 27 s each on 16 vCPUs (AMD EPYC, Intel Xeon)."]}